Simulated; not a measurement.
{"formula": "LiCeClF4", "space_group": "C2/m", "property": "refractive index and optical absorption", "method": {"name": "r²SCAN by independent particles, moved to HSE06's gap, without excitons, local fields, phonons or spin–orbit coupling", "program": "dft", "known_error": "In our tests on 54 crystals with direct gaps over 1.2 eV, it missed the refractive index measured below the gap by 3% on average, while Abbe numbers were about a quarter too high, and absorption near the edge was often only half the measured."}, "notes": ["r²SCAN misplaces the f levels of Ce, so the transitions from or to them are unreliable.", "The onsets share the error of HSE06's gap. In our three tests on gaps that end in an empty f level, HSE06 without spin–orbit coupling lay 0 to 1.1 eV above the measured optical gap.", "Coordinates of k are in the reciprocal axes of the conventional cell.", "The remaining notes are on the crystal's structure and ground state.", "The gap of a halide in r²SCAN is typically 25 to 35% too narrow, by our tests."], "caution": "Some of these results are doubtful; see the notes after them.", "values": {"refractive_index_at_long_wavelengths": 1.74, "electronic_permittivity": 3.02, "refractive_index_at_589_nm": 1.86, "refractive_index_at_589_nm_by_polarisation": {"along b": 1.62, "at 9° from c": 1.86, "nearly perpendicular to the bc plane": 2.07}, "birefringence_at_long_wavelengths": 0.285, "birefringence_at_589_nm": 0.447, "abbe_number": null, "onset_of_direct_absorption_at_1_per_μm_eV": 2.7, "onset_above_band_gap_eV": 0.23, "onset_of_direct_absorption_at_10_per_μm_eV": 2.81, "direct_absorption_at_589_nm_per_μm": 0, "efficiency_of_an_ideal_solar_cell_0.5_μm_thick_by_direct_absorption_percent": 9.2}, "structure": {"cell": {"a": 10.286, "b": 7.105, "c": 6.9, "beta": 107.43}, "sites": [["Li", "4i", 0.1345, 0, 0.2829], ["Ce", "4i", 0.2664, 0, 0.8795], ["Cl", "4i", 0.4887, 0, 0.2288], ["F", "4i", 0.052, 0, 0.8031], ["F", "4i", 0.2115, 0, 0.558], ["F", "8j", 0.2041, 0.1875, 0.1413]], "relaxed_in": "r²SCAN", "starting_structure": "a calculated one from the Alexandria database"}, "ground_state": {"method": "r²SCAN", "program": "dft", "energy_above_hull_meV_per_atom": 6, "magnetic_order": "none"}, "notes_on_the_results": {"notes": ["Every transition is moved up by 1.19 eV, which makes the least direct gap 2.48 eV, as in HSE06. That is also its band gap, to within 0.02 eV.", "The transition across r²SCAN's least direct gap, at the zone-boundary point k = (1, 0, 0), is forbidden or nearly so: its Kane energy 2|p|²/m is under 0.01 eV. No transition at that point up to 3.0 eV higher has a mean Kane energy of 1 eV.", "Some polarisation reaches 1 per μm at 2.68 eV, and at 2.94 eV all of them do, a spread of 0.26 eV. The first polarisation lies at 45° from a and the last along b, 90° apart.", "Up to 9 eV, the mean ε₂, smoothed by 0.1 eV, has 6 peaks, of which the lowest in energy and the most prominent are 2.4 at 3.0 eV, 2.3 at 3.6 eV, 1.8 at 5.6 eV and 1.2 at 8.7 eV.", "The mean index rises by 0.1998 from 656 to 486 nm, for an Abbe number of 4.3, which doesn't count, since the crystal absorbs at or near those wavelengths.", "Sunlight (AM1.5G) offers 6.5 mA/cm² above the band gap of 2.47 eV, of which a film 500 nm thick on a mirror, with no reflection at its front, absorbs 4.6. With only the radiative loss of a perfect absorber with that gap, a film's efficiency would be 9.2%.", "Spin–orbit coupling, which is left out, narrows the least direct gap by 0.10 eV, and may move the onsets by as much."]}, "run_times": {"this_property": ["HSE06 single point with band energies (14 atoms, 75 k-points, bands at 9 k-points): 3.7 min on 16 vCPUs (AMD EPYC).", "r²SCAN single point with independent-particle optics (14 atoms, 72 k-points, 123 bands, k·p interpolation between the k-points): 44 s on 4 vCPUs (AMD EPYC).", "r²SCAN single point with independent-particle optics (14 atoms, 72 k-points, 1 k-point for the optics, 44 empty bands): 19 s on 4 vCPUs (AMD EPYC).", "Together these used 64 vCPU-minutes."]}}